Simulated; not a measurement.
{"formula": "Au2PdAl", "space_group": "P4/mmm", "property": "orbital make-up of the electronic states", "method": {"name": "r²SCAN, with Löwdin's projections of the states", "program": "our DFT code", "known_error": "In our tests on 61 crystals, our DFT code and VASP agreed within 0.05 eV on a centre and 1 point on a share nine times in ten, but another choice of orbitals often changes a share by 10 to 60% of itself, and typically moves a centre by 0.1 eV, or by 0.3 for an early metal's d and 0.7 for a metal's p."}, "notes": ["Our DFT code projects the states on free atoms' orbitals, made orthogonal by Löwdin's method, and our own script averages over energy, so counts and shares are approximate.", "A shell's centre is the mean energy of the middle 80% of its filled states, over all its element's atoms, and its marks are the means around their 10% and 90% points. Its count includes its share of the bonds, so a formally empty shell has one too.", "Energies are from the Fermi level, and states are counted down to −12 eV, or −17 for Al 3p. A shell may have gaps between its marks, so its centre is a mean and needn't be a level. Weight in a distant band can pull a mark far out, and the centre too.", "Densities of states are of both spins, and are converged to about 5%, except beside narrow peaks and in dips. Those at the Fermi level are averaged over about 0.1 eV, so beside a steep edge they take in its tail.", "The rest of the states lies in shells that aren't named, such as most elements' outer s, or in no orbital, as between the atoms. Most metals' empty p shells aren't projected on, so their neighbours' counts and shares take in part of that weight.", "These states are calculated without spin–orbit coupling, which would split Au 5d."], "values": {"filled_shells": {"Au 5d": {"electrons_per_atom": 9.7, "centre_eV": -5.25, "lower_mark_eV": -7.0, "upper_mark_eV": -2.8}, "Pd 4d": {"electrons_per_atom": 9.4, "centre_eV": -3.28, "lower_mark_eV": -6.1, "upper_mark_eV": -1.9}, "Al 3p": {"electrons_per_atom": 2.2, "centre_eV": -4.71, "lower_mark_eV": -8.0, "upper_mark_eV": -0.6}}, "states_at_the_fermi_level_per_eV_per_atom": 0.47, "mean_states_per_eV_per_atom_in_ranges_from_the_fermi_level": {"−1.5 to 0 eV": 0.25, "−0.3 to 0 eV": 0.39, "0 to 0.3 eV": 0.45, "0 to 1.5 eV": 0.32}, "shares_at_the_fermi_level_percent": {"Al 3p": 36, "Pd 4d": 25, "Au 5d": 17, "the rest": 22}, "states_at_the_fermi_level_per_eV_per_atom_of_its_element": {"Au 5d": 0.16, "Pd 4d": 0.46, "Al 3p": 0.68}}, "structure": {"cell": {"a": 3.997, "c": 3.982}, "sites": [["Au", "2e", 0, 0.5, 0.5], ["Pd", "1a", 0, 0, 0], ["Al", "1c", 0.5, 0.5, 0]], "relaxed_in": "r²SCAN", "starting_structure": "a calculated one from the Alexandria database"}, "ground_state": {"method": "r²SCAN", "program": "our DFT code", "energy_above_hull_meV_per_atom": 76, "magnetic_order": "none"}, "notes_on_the_results": {"notes": ["Within 1.5 eV of the Fermi level the density of states, per eV and atom and averaged over about 0.1 eV, is highest (0.48) at +0.05 eV. It stays above half of that from −0.38 to +1.43 eV. Within 1.5 eV of the Fermi level it is lowest (0.16) at −0.85 eV.", "The remaining notes are on the crystal's structure and ground state.", "Another structure of this formula, one from Alexandria in space group Fmmm, lies 38 meV per atom below the crystal."]}, "run_times": {"this_property": ["Our DFT code, r²SCAN single point with density of states (4 atoms, 9×9×9 k-mesh, 17×17×17 k-mesh for the density of states): 28 s on 4 vCPUs (Intel Xeon)."]}}